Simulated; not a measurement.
{"material": "amorphous Hf₀.₆Sc₀.₄O₁.₃₁N₀.₃₃ on 4H-SiC", "family": "amorphous insulators on GaN and silicon carbide", "design": {"channel": "4H-SiC", "host": "Hf", "guest": "Sc", "share": 0.4, "nitrogen": 0.2}, "what": "one periodic stack of amorphous Hf₀.₆Sc₀.₄O₁.₃₁N₀.₃₃ and 4H-SiC(0001), with two interfaces", "formula": "Hf23Sc15C120H24N15O58Si120", "method": "Quenched from the melt with the learned potential PET-MAD, and partly relaxed in r²SCAN with the channel's inner planes held. The barriers use this stack's line-up, HSE06 edges for the channel, and dielectric-dependent PBE0 edges for the vibrating glass. The channel is two mirrored halves, whose backs are capped with hydrogen and face each other across a gap.", "check_against_measurements": {"summary": "Barriers for holes were compared with 18 photoemission values from three groups, mostly of simple oxides on GaN. A change of insulator within one group's values was 0.63 eV off, against 1.03 eV for predicting no change, but among the metal oxides alone it was hardly better than predicting no change. Barriers for electrons failed the same check (1.6 eV off, no better than no change), and oxynitrides, the interface's own dipole and the other properties are unchecked.", "properties": {"barrier for holes": {"bar": "missed, with an error in a change of 0.63 eV, where 0.5 was allowed and predicting no change gives 1.03", "least_change_taken_as_resolved": "0.65 eV"}}, "failed": {"barrier for electrons": "an error in a change of 1.63 eV, against a bar of 0.50 and 1.60 for predicting no change"}}, "known_limit": "Against 12 measured cases on GaN and SiC, ten of this method's conduction edges were within about 0.8 eV, as often high as low. MgO's was about 3 eV too low, and that of an oxide of Al and Ti 1.5 eV too high. So a change in the barrier for electrons between insulators was no better than predicting none.", "caveats": ["By our own rule, a cell is partly crystallised if its cations' strongest Bragg peak is over half a perfect crystal's. Glassy ones have 0.15 to 0.4 of it, and some lie between.", "The hybrid's gaps of these glasses can miss those of real films by about 2 eV either way. Silica's is 9.9 eV against a measured 8.9 (Afanas'ev and Stesmans, 2000), and MgO's barriers on GaN are 2.3 eV for holes and 0.1 for electrons, against a measured 1.2 and 2.8 (Supardan and colleagues, 2019)."], "against_photoemission": "This very pair wasn't compared. In the check's HfO₂ on 4H-SiC, the insulator's conduction edge over the channel's valence edge is 0.23 eV above one group's measured value, and the barrier for holes is 0.57 eV above one group's measured value. Nitrogen moves the valence edge, and this design may miss by another amount.", "quench_ps": 13.8, "partly_crystallised": false, "strongest_bragg_peak_of_the_cations": 0.217, "barriers_ev": {"electrons": 0.192, "holes": 1.255}, "r2scan_gap_at_one_k_point_ev": 2.696, "largest_force_left_ev_angstrom": 0.095, "structure_from_learned_potential": {"lattice_angstrom": [[9.228, 5.328, 0.0], [-9.228, 5.328, 0.0], [0.0, 0.0, 43.853]], "sites_fractional": [["Si", 0.0021, 0.5022, 0.6251], ["Si", 0.1679, 0.8374, 0.6242], ["Si", 0.0027, 0.0041, 0.6261], ["Si", 0.171, 0.3392, 0.6251], ["Si", 0.3357, 0.6739, 0.6238], ["Si", 0.3395, 0.1744, 0.6251], ["Si", 0.503, 0.5058, 0.6245], ["Si", 0.6697, 0.837, 0.6258], ["Si", 0.5009, 0.004, 0.6256], ["Si", 0.6716, 0.339, 0.625], ["Si", 0.8373, 0.6705, 0.6249], ["Si", 0.8354, 0.1687, 0.626], ["C", 0.1667, 0.669, 0.6104], ["C", 0.3354, 0.0052, 0.6109], ["C", 0.1709, 0.172, 0.6112], ["C", 0.3356, 0.5044, 0.6105], ["C", 0.5034, 0.8385, 0.6108], ["C", 0.5051, 0.3392, 0.6108], ["C", 0.6695, 0.6703, 0.611], ["C", 0.8357, 0.0038, 0.6111], ["C", 0.67, 0.1708, 0.6113], ["C", 0.8368, 0.503, 0.6104], ["C", 0.0016, 0.8377, 0.6106], ["C", 0.0024, 0.3353, 0.6115], ["Si", 0.1662, 0.6668, 0.5674], ["Si", 0.3336, 0.001, 0.5677], ["Si", 0.1672, 0.1675, 0.5679], ["Si", 0.3335, 0.5004, 0.5674], ["Si", 0.5009, 0.8345, 0.5677], ["Si", 0.5009, 0.3342, 0.5675], ["Si", 0.6672, 0.6674, 0.5677], ["Si", 0.8336, 0.0007, 0.5679], ["Si", 0.6673, 0.1672, 0.5679], ["Si", 0.8339, 0.5003, 0.5675], ["Si", 1.0, 0.8342, 0.5677], ["Si", 0.0002, 0.3332, 0.5678], ["C", 0.1667, 0.5, 0.5533], ["C", 0.3333, 0.8333, 0.5533], ["C", 0.1667, 1.0, 0.5533], ["C", 0.3333, 0.3333, 0.5533], ["C", 0.5, 0.6667, 0.5533], ["C", 0.5, 0.1667, 0.5533], ["C", 0.6667, 0.5, 0.5533], ["C", 0.8333, 0.8333, 0.5533], ["C", 0.6667, 1.0, 0.5533], ["C", 0.8333, 0.3333, 0.5533], ["C", 0.0, 0.6667, 0.5533], ["C", 0.0, 0.1667, 0.5533], ["Si", 0.1667, 0.5, 0.5101], ["Si", 0.3333, 0.8333, 0.5101], ["Si", 0.1667, 1.0, 0.5101], ["Si", 0.3333, 0.3333, 0.5101], ["Si", 0.5, 0.6667, 0.5101], ["Si", 0.5, 0.1667, 0.5101], ["Si", 0.6667, 0.5, 0.5101], ["Si", 0.8333, 0.8333, 0.5101], ["Si", 0.6667, 1.0, 0.5101], ["Si", 0.8333, 0.3333, 0.5101], ["Si", 0.0, 0.6667, 0.5101], ["Si", 0.0, 0.1667, 0.5101], ["C", 0.1667, 0.6667, 0.4957], ["C", 0.3333, 0.0, 0.4957], ["C", 0.1667, 0.1667, 0.4957], ["C", 0.3333, 0.5, 0.4957], ["C", 0.5, 0.8333, 0.4957], ["C", 0.5, 0.3333, 0.4957], ["C", 0.6667, 0.6667, 0.4957], ["C", 0.8333, 0.0, 0.4957], ["C", 0.6667, 0.1667, 0.4957], ["C", 0.8333, 0.5, 0.4957], ["C", 0.0, 0.8333, 0.4957], ["C", 0.0, 0.3333, 0.4957], ["Si", 0.1667, 0.6667, 0.4527], ["Si", 0.3333, 0.0, 0.4527], ["Si", 0.1667, 0.1667, 0.4527], ["Si", 0.3333, 0.5, 0.4527], ["Si", 0.5, 0.8333, 0.4527], ["Si", 0.5, 0.3333, 0.4527], ["Si", 0.6667, 0.6667, 0.4527], ["Si", 0.8333, 0.0, 0.4527], ["Si", 0.6667, 0.1667, 0.4527], ["Si", 0.8333, 0.5, 0.4527], ["Si", 0.0, 0.8333, 0.4527], ["Si", 0.0, 0.3333, 0.4527], ["C", 1.0, 0.5, 0.4384], ["C", 0.1667, 0.8333, 0.4384], ["C", 0.0, 0.0, 0.4384], ["C", 0.1667, 0.3333, 0.4384], ["C", 0.3333, 0.6667, 0.4384], ["C", 0.3333, 0.1667, 0.4384], ["C", 0.5, 0.5, 0.4384], ["C", 0.6667, 0.8333, 0.4384], ["C", 0.5, 1.0, 0.4384], ["C", 0.6667, 0.3333, 0.4384], ["C", 0.8333, 0.6667, 0.4384], ["C", 0.8333, 0.1667, 0.4384], ["Si", 1.0, 0.5, 0.3953], ["Si", 0.1667, 0.8333, 0.3953], ["Si", 0.0, 0.0, 0.3953], ["Si", 0.1667, 0.3333, 0.3953], ["Si", 0.3333, 0.6667, 0.3953], ["Si", 0.3333, 0.1667, 0.3953], ["Si", 0.5, 0.5, 0.3953], ["Si", 0.6667, 0.8333, 0.3953], ["Si", 0.5, 1.0, 0.3953], ["Si", 0.6667, 0.3333, 0.3953], ["Si", 0.8333, 0.6667, 0.3953], ["Si", 0.8333, 0.1667, 0.3953], ["C", 0.1667, 0.6667, 0.3809], ["C", 0.3333, 0.0, 0.3809], ["C", 0.1667, 0.1667, 0.3809], ["C", 0.3333, 0.5, 0.3809], ["C", 0.5, 0.8333, 0.3809], ["C", 0.5, 0.3333, 0.3809], ["C", 0.6667, 0.6667, 0.3809], ["C", 0.8333, 0.0, 0.3809], ["C", 0.6667, 0.1667, 0.3809], ["C", 0.8333, 0.5, 0.3809], ["C", 0.0, 0.8333, 0.3809], ["C", 0.0, 0.3333, 0.3809], ["H", 0.1667, 0.6667, 0.3565], ["H", 0.3333, 0.0, 0.3565], ["H", 0.1667, 0.1667, 0.3565], ["H", 0.3333, 0.5, 0.3565], ["H", 0.5, 0.8333, 0.3565], ["H", 0.5, 0.3333, 0.3565], ["H", 0.6667, 0.6667, 0.3565], ["H", 0.8333, 0.0, 0.3565], ["H", 0.6667, 0.1667, 0.3565], ["H", 0.8333, 0.5, 0.3565], ["H", 0.0, 0.8333, 0.3565], ["H", 0.0, 0.3333, 0.3565], ["Si", 0.9988, 0.495, 0.9982], ["Si", 0.1627, 0.835, 0.0013], ["Si", 0.9963, 0.9999, 0.0019], ["Si", 0.1665, 0.3284, 0.9975], ["Si", 0.3325, 0.6658, 0.0001], ["Si", 0.3327, 0.1629, 0.0009], ["Si", 0.4976, 0.4937, 0.9967], ["Si", 0.6637, 0.8291, 0.0002], ["Si", 0.4984, 0.9975, 0.0001], ["Si", 0.6668, 0.3328, 0.9999], ["Si", 0.8328, 0.6665, 0.9992], ["Si", 0.8277, 0.1621, 0.9984], ["C", 0.164, 0.665, 0.0131], ["C", 0.3325, 0.9966, 0.0146], ["C", 0.1663, 0.1654, 0.0147], ["C", 0.3326, 0.4978, 0.0124], ["C", 0.4986, 0.8315, 0.0143], ["C", 0.5001, 0.332, 0.0139], ["C", 0.6637, 0.6621, 0.0133], ["C", 0.828, 0.9973, 0.0144], ["C", 0.6637, 0.1649, 0.014], ["C", 0.8345, 0.4993, 0.0134], ["C", 0.9967, 0.832, 0.0151], ["C", 0.9993, 0.3298, 0.0129], ["Si", 0.1658, 0.6659, 0.0571], ["Si", 0.3334, 0.9995, 0.0577], ["Si", 0.1667, 0.1671, 0.0575], ["Si", 0.3334, 0.4994, 0.0565], ["Si", 0.5, 0.8331, 0.0575], ["Si", 0.5004, 0.3338, 0.0571], ["Si", 0.6658, 0.6654, 0.0568], ["Si", 0.832, 0.9996, 0.0574], ["Si", 0.6662, 0.1666, 0.0572], ["Si", 0.8337, 0.4998, 0.057], ["Si", 0.9992, 0.8328, 0.0579], ["Si", 0.0001, 0.3327, 0.0565], ["C", 0.1667, 0.5, 0.0716], ["C", 0.3333, 0.8333, 0.0716], ["C", 0.1667, 1.0, 0.0716], ["C", 0.3333, 0.3333, 0.0716], ["C", 0.5, 0.6667, 0.0716], ["C", 0.5, 0.1667, 0.0716], ["C", 0.6667, 0.5, 0.0716], ["C", 0.8333, 0.8333, 0.0716], ["C", 0.6667, 1.0, 0.0716], ["C", 0.8333, 0.3333, 0.0716], ["C", 0.0, 0.6667, 0.0716], ["C", 0.0, 0.1667, 0.0716], ["Si", 0.1667, 0.5, 0.1148], ["Si", 0.3333, 0.8333, 0.1148], ["Si", 0.1667, 1.0, 0.1148], ["Si", 0.3333, 0.3333, 0.1148], ["Si", 0.5, 0.6667, 0.1148], ["Si", 0.5, 0.1667, 0.1148], ["Si", 0.6667, 0.5, 0.1148], ["Si", 0.8333, 0.8333, 0.1148], ["Si", 0.6667, 1.0, 0.1148], ["Si", 0.8333, 0.3333, 0.1148], ["Si", 0.0, 0.6667, 0.1148], ["Si", 0.0, 0.1667, 0.1148], ["C", 0.1667, 0.6667, 0.1292], ["C", 0.3333, 0.0, 0.1292], ["C", 0.1667, 0.1667, 0.1292], ["C", 0.3333, 0.5, 0.1292], ["C", 0.5, 0.8333, 0.1292], ["C", 0.5, 0.3333, 0.1292], ["C", 0.6667, 0.6667, 0.1292], ["C", 0.8333, 0.0, 0.1292], ["C", 0.6667, 0.1667, 0.1292], ["C", 0.8333, 0.5, 0.1292], ["C", 0.0, 0.8333, 0.1292], ["C", 0.0, 0.3333, 0.1292], ["Si", 0.1667, 0.6667, 0.1723], ["Si", 0.3333, 0.0, 0.1723], ["Si", 0.1667, 0.1667, 0.1723], ["Si", 0.3333, 0.5, 0.1723], ["Si", 0.5, 0.8333, 0.1723], ["Si", 0.5, 0.3333, 0.1723], ["Si", 0.6667, 0.6667, 0.1723], ["Si", 0.8333, 0.0, 0.1723], ["Si", 0.6667, 0.1667, 0.1723], ["Si", 0.8333, 0.5, 0.1723], ["Si", 0.0, 0.8333, 0.1723], ["Si", 0.0, 0.3333, 0.1723], ["C", 1.0, 0.5, 0.1865], ["C", 0.1667, 0.8333, 0.1865], ["C", 0.0, 0.0, 0.1865], ["C", 0.1667, 0.3333, 0.1865], ["C", 0.3333, 0.6667, 0.1865], ["C", 0.3333, 0.1667, 0.1865], ["C", 0.5, 0.5, 0.1865], ["C", 0.6667, 0.8333, 0.1865], ["C", 0.5, 1.0, 0.1865], ["C", 0.6667, 0.3333, 0.1865], ["C", 0.8333, 0.6667, 0.1865], ["C", 0.8333, 0.1667, 0.1865], ["Si", 1.0, 0.5, 0.2297], ["Si", 0.1667, 0.8333, 0.2297], ["Si", 0.0, 0.0, 0.2297], ["Si", 0.1667, 0.3333, 0.2297], ["Si", 0.3333, 0.6667, 0.2297], ["Si", 0.3333, 0.1667, 0.2297], ["Si", 0.5, 0.5, 0.2297], ["Si", 0.6667, 0.8333, 0.2297], ["Si", 0.5, 1.0, 0.2297], ["Si", 0.6667, 0.3333, 0.2297], ["Si", 0.8333, 0.6667, 0.2297], ["Si", 0.8333, 0.1667, 0.2297], ["C", 0.1667, 0.6667, 0.244], ["C", 0.3333, 0.0, 0.244], ["C", 0.1667, 0.1667, 0.244], ["C", 0.3333, 0.5, 0.244], ["C", 0.5, 0.8333, 0.244], ["C", 0.5, 0.3333, 0.244], ["C", 0.6667, 0.6667, 0.244], ["C", 0.8333, 0.0, 0.244], ["C", 0.6667, 0.1667, 0.244], ["C", 0.8333, 0.5, 0.244], ["C", 0.0, 0.8333, 0.244], ["C", 0.0, 0.3333, 0.244], ["H", 0.1667, 0.6667, 0.2684], ["H", 0.3333, 0.0, 0.2684], ["H", 0.1667, 0.1667, 0.2684], ["H", 0.3333, 0.5, 0.2684], ["H", 0.5, 0.8333, 0.2684], ["H", 0.5, 0.3333, 0.2684], ["H", 0.6667, 0.6667, 0.2684], ["H", 0.8333, 0.0, 0.2684], ["H", 0.6667, 0.1667, 0.2684], ["H", 0.8333, 0.5, 0.2684], ["H", 0.0, 0.8333, 0.2684], ["H", 0.0, 0.3333, 0.2684], ["O", 0.9311, 0.081, 0.7849], ["O", 0.3396, 0.6425, 0.85], ["Sc", 0.1651, 0.6897, 0.9404], ["O", 0.132, 0.7382, 0.7913], ["Hf", 0.3238, 0.2914, 0.9349], ["N", 0.8345, 0.6708, 0.9597], ["Hf", 0.4069, 0.4898, 0.7584], ["Sc", 0.4749, 0.707, 0.8123], ["Sc", 0.9581, 0.5513, 0.8113], ["N", 0.009, 0.0143, 0.6648], ["O", 0.6196, 0.8966, 0.7913], ["Hf", 0.8262, 0.9678, 0.694], ["O", 0.3578, 0.6577, 0.7728], ["O", 0.679, 0.8392, 0.6627], ["N", 0.2182, 0.0719, 0.7857], ["Sc", 0.0272, 0.02, 0.7534], ["Hf", 0.1226, 0.9043, 0.8148], ["O", 0.1628, 0.0688, 0.9118], ["O", 0.3169, 0.7989, 0.9079], ["Sc", 0.0075, 0.3411, 0.6953], ["O", 0.0071, 0.6933, 0.9096], ["Hf", 0.2976, 0.2621, 0.812], ["O", 0.4151, 0.4958, 0.8152], ["O", 0.0777, 0.7306, 0.8493], ["O", 0.9866, 0.9962, 0.9652], ["O", 0.3079, 0.3466, 0.89], ["Hf", 0.498, 0.8306, 0.9321], ["O", 0.1783, 0.3508, 0.6642], ["O", 0.6739, 0.0101, 0.717], ["O", 0.491, 0.6665, 0.724], ["Hf", 0.8322, 0.5034, 0.9337], ["O", 0.8239, 0.3296, 0.9073], ["O", 0.9709, 0.3921, 0.8366], ["N", 0.4932, 0.4794, 0.957], ["Sc", 0.8091, 0.6867, 0.7506], ["O", 0.8448, 0.6615, 0.6617], ["O", 0.7845, 0.503, 0.7811], ["O", 0.3625, 0.3763, 0.7159], ["O", 0.4945, 0.5061, 0.6625], ["Hf", 0.17, 0.6428, 0.7535], ["O", 0.995, 0.4908, 0.6631], ["O", 0.8005, 0.5546, 0.8387], ["N", 0.8472, 0.8428, 0.9028], ["N", 0.2088, 0.047, 0.7219], ["O", 0.6213, 0.6424, 0.7768], ["Hf", 0.7038, 0.8709, 0.8781], ["Hf", 0.3855, 0.1436, 0.7548], ["O", 0.3341, 0.6849, 0.9621], ["Hf", 0.8845, 0.7079, 0.8711], ["O", 0.2503, 0.0972, 0.8466], ["Hf", 0.3612, 0.5545, 0.6904], ["Hf", 0.0163, 0.8906, 0.9334], ["O", 0.3358, 0.1572, 0.9642], ["O", 0.9801, 0.2069, 0.8941], ["O", 0.0323, 0.4671, 0.7767], ["Sc", 0.7211, 0.3126, 0.7567], ["Sc", 0.5326, 0.8595, 0.7456], ["O", 0.6369, 0.9979, 0.9045], ["Hf", 0.2789, 0.7792, 0.863], ["Hf", 0.6269, 0.5079, 0.8106], ["N", 0.8148, 0.1593, 0.9597], ["Sc", 0.5326, 0.3722, 0.6924], ["N", 0.1692, 0.3174, 0.9579], ["Hf", 0.9853, 0.2939, 0.9369], ["Hf", 0.8449, 0.243, 0.8661], ["O", 0.8359, 0.1722, 0.6645], ["Hf", 0.4601, 0.1592, 0.8631], ["Sc", 0.651, 0.1518, 0.6902], ["O", 0.9377, 0.832, 0.787], ["O", 0.5013, 0.9918, 0.9619], ["O", 0.8402, 0.3482, 0.7155], ["N", 0.8535, 0.8665, 0.7287], ["O", 0.153, 0.8418, 0.9631], ["O", 0.1722, 0.8359, 0.661], ["O", 0.6755, 0.3455, 0.6634], ["N", 0.5314, 0.6984, 0.9025], ["N", 0.4748, 0.3425, 0.7762], ["Hf", 0.196, 0.8647, 0.7046], ["O", 0.3509, 0.1977, 0.6629], ["O", 0.5227, 0.0881, 0.7722], ["Sc", 0.117, 0.1451, 0.8739], ["O", 0.6796, 0.3394, 0.9616], ["O", 0.2068, 0.3386, 0.776], ["O", 0.9652, 0.9048, 0.8447], ["O", 0.7805, 0.0428, 0.8449], ["Sc", 0.6153, 0.0696, 0.8108], ["Sc", 0.8132, 0.9016, 0.8106], ["N", 0.0034, 0.4935, 0.9573], ["N", 0.028, 0.6861, 0.724], ["O", 0.0135, 0.1698, 0.7153], ["O", 0.7044, 0.5186, 0.7179], ["O", 0.503, 0.0155, 0.6625], ["N", 0.6529, 0.7172, 0.8426], ["O", 0.7179, 0.5482, 0.9016], ["O", 0.6441, 0.8123, 0.9619], ["O", 0.6597, 0.2156, 0.8479], ["O", 0.1838, 0.5089, 0.7174], ["Hf", 0.0107, 0.2865, 0.7978], ["O", 0.4919, 0.1894, 0.9067], ["Sc", 0.6342, 0.1619, 0.9331], ["Sc", 0.4406, 0.5331, 0.8672], ["Hf", 0.1749, 0.1647, 0.6894], ["N", 0.408, 0.9567, 0.8405], ["O", 0.3376, 0.6766, 0.6609], ["O", 0.5442, 0.22, 0.7194], ["O", 0.4899, 0.3452, 0.8417], ["Hf", 0.6547, 0.6522, 0.9337], ["Hf", 0.8771, 0.5479, 0.6931], ["O", 0.335, 0.8387, 0.7312], ["O", 0.1195, 0.2491, 0.833], ["O", 0.793, 0.2339, 0.789]]}, "structure_after_r2scan": {"lattice_angstrom": [[9.228, 5.328, 0.0], [-9.228, 5.328, 0.0], [0.0, 0.0, 43.853]], "sites_fractional": [["Si", 0.0019, 0.5001, 0.6251], ["Si", 0.1678, 0.8349, 0.6242], ["Si", 0.002, 0.0013, 0.6261], ["Si", 0.1706, 0.3372, 0.6252], ["Si", 0.3356, 0.6719, 0.6241], ["Si", 0.3386, 0.1718, 0.625], ["Si", 0.5027, 0.504, 0.6246], ["Si", 0.6692, 0.8349, 0.6257], ["Si", 0.5002, 0.0018, 0.6257], ["Si", 0.6709, 0.3367, 0.625], ["Si", 0.837, 0.6684, 0.6249], ["Si", 0.835, 0.1664, 0.6259], ["C", 0.1669, 0.6672, 0.6106], ["C", 0.3349, 0.0031, 0.6109], ["C", 0.1702, 0.1702, 0.6113], ["C", 0.3353, 0.5029, 0.6107], ["C", 0.5029, 0.8367, 0.6109], ["C", 0.5044, 0.3373, 0.6109], ["C", 0.6693, 0.6685, 0.611], ["C", 0.8353, 0.0018, 0.6111], ["C", 0.6695, 0.1689, 0.6115], ["C", 0.8364, 0.5011, 0.6106], ["C", 0.0016, 0.8354, 0.6106], ["C", 0.0022, 0.3335, 0.6115], ["Si", 0.1662, 0.6664, 0.5675], ["Si", 0.3335, 0.0007, 0.5677], ["Si", 0.1671, 0.1671, 0.5679], ["Si", 0.3335, 0.5002, 0.5675], ["Si", 0.5008, 0.8342, 0.5678], ["Si", 0.5009, 0.334, 0.5676], ["Si", 0.6671, 0.667, 0.5678], ["Si", 0.8335, 0.0003, 0.568], ["Si", 0.6673, 0.1669, 0.568], ["Si", 0.8338, 0.5, 0.5676], ["Si", 0.0, 0.8338, 0.5677], ["Si", 0.0002, 0.3329, 0.5678], ["C", 0.1667, 0.5, 0.5533], ["C", 0.3333, 0.8333, 0.5533], ["C", 0.1667, 1.0, 0.5533], ["C", 0.3333, 0.3333, 0.5533], ["C", 0.5, 0.6667, 0.5533], ["C", 0.5, 0.1667, 0.5533], ["C", 0.6667, 0.5, 0.5533], ["C", 0.8333, 0.8333, 0.5533], ["C", 0.6667, 1.0, 0.5533], ["C", 0.8333, 0.3333, 0.5533], ["C", 0.0, 0.6667, 0.5533], ["C", 0.0, 0.1667, 0.5533], ["Si", 0.1667, 0.5, 0.5101], ["Si", 0.3333, 0.8333, 0.5101], ["Si", 0.1667, 1.0, 0.5101], ["Si", 0.3333, 0.3333, 0.5101], ["Si", 0.5, 0.6667, 0.5101], ["Si", 0.5, 0.1667, 0.5101], ["Si", 0.6667, 0.5, 0.5101], ["Si", 0.8333, 0.8333, 0.5101], ["Si", 0.6667, 1.0, 0.5101], ["Si", 0.8333, 0.3333, 0.5101], ["Si", 0.0, 0.6667, 0.5101], ["Si", 0.0, 0.1667, 0.5101], ["C", 0.1667, 0.6667, 0.4957], ["C", 0.3333, 0.0, 0.4957], ["C", 0.1667, 0.1667, 0.4957], ["C", 0.3333, 0.5, 0.4957], ["C", 0.5, 0.8333, 0.4957], ["C", 0.5, 0.3333, 0.4957], ["C", 0.6667, 0.6667, 0.4957], ["C", 0.8333, 0.0, 0.4957], ["C", 0.6667, 0.1667, 0.4957], ["C", 0.8333, 0.5, 0.4957], ["C", 0.0, 0.8333, 0.4957], ["C", 0.0, 0.3333, 0.4957], ["Si", 0.1667, 0.6667, 0.4527], ["Si", 0.3333, 0.0, 0.4527], ["Si", 0.1667, 0.1667, 0.4527], ["Si", 0.3333, 0.5, 0.4527], ["Si", 0.5, 0.8333, 0.4527], ["Si", 0.5, 0.3333, 0.4527], ["Si", 0.6667, 0.6667, 0.4527], ["Si", 0.8333, 0.0, 0.4527], ["Si", 0.6667, 0.1667, 0.4527], ["Si", 0.8333, 0.5, 0.4527], ["Si", 0.0, 0.8333, 0.4527], ["Si", 0.0, 0.3333, 0.4527], ["C", 1.0, 0.5, 0.4384], ["C", 0.1667, 0.8333, 0.4384], ["C", 0.0, 0.0, 0.4384], ["C", 0.1667, 0.3333, 0.4384], ["C", 0.3333, 0.6667, 0.4384], ["C", 0.3333, 0.1667, 0.4384], ["C", 0.5, 0.5, 0.4384], ["C", 0.6667, 0.8333, 0.4384], ["C", 0.5, 1.0, 0.4384], ["C", 0.6667, 0.3333, 0.4384], ["C", 0.8333, 0.6667, 0.4384], ["C", 0.8333, 0.1667, 0.4384], ["Si", 1.0, 0.5, 0.3953], ["Si", 0.1667, 0.8333, 0.3953], ["Si", 0.0, 0.0, 0.3953], ["Si", 0.1667, 0.3333, 0.3953], ["Si", 0.3333, 0.6667, 0.3953], ["Si", 0.3333, 0.1667, 0.3953], ["Si", 0.5, 0.5, 0.3953], ["Si", 0.6667, 0.8333, 0.3953], ["Si", 0.5, 1.0, 0.3953], ["Si", 0.6667, 0.3333, 0.3953], ["Si", 0.8333, 0.6667, 0.3953], ["Si", 0.8333, 0.1667, 0.3953], ["C", 0.1667, 0.6667, 0.3809], ["C", 0.3333, 0.0, 0.3809], ["C", 0.1667, 0.1667, 0.3809], ["C", 0.3333, 0.5, 0.3809], ["C", 0.5, 0.8333, 0.3809], ["C", 0.5, 0.3333, 0.3809], ["C", 0.6667, 0.6667, 0.3809], ["C", 0.8333, 0.0, 0.3809], ["C", 0.6667, 0.1667, 0.3809], ["C", 0.8333, 0.5, 0.3809], ["C", 0.0, 0.8333, 0.3809], ["C", 0.0, 0.3333, 0.3809], ["H", 0.1667, 0.6667, 0.3565], ["H", 0.3333, 0.0, 0.3565], ["H", 0.1667, 0.1667, 0.3565], ["H", 0.3333, 0.5, 0.3565], ["H", 0.5, 0.8333, 0.3565], ["H", 0.5, 0.3333, 0.3565], ["H", 0.6667, 0.6667, 0.3565], ["H", 0.8333, 0.0, 0.3565], ["H", 0.6667, 0.1667, 0.3565], ["H", 0.8333, 0.5, 0.3565], ["H", 0.0, 0.8333, 0.3565], ["H", 0.0, 0.3333, 0.3565], ["Si", 0.9976, 0.4944, 0.9982], ["Si", 0.1619, 0.8351, 0.0013], ["Si", 0.9951, 0.9989, 0.0019], ["Si", 0.1649, 0.3276, 0.998], ["Si", 0.3311, 0.6655, 0.0001], ["Si", 0.3317, 0.1623, 0.0012], ["Si", 0.4954, 0.4929, 0.9973], ["Si", 0.662, 0.8283, 0.0002], ["Si", 0.4973, 0.9968, 0.0003], ["Si", 0.6648, 0.3318, 0.0], ["Si", 0.8315, 0.6662, 0.9991], ["Si", 0.8265, 0.1613, 0.9986], ["C", 0.163, 0.665, 0.0132], ["C", 0.3316, 0.9962, 0.0147], ["C", 0.1652, 0.1643, 0.0148], ["C", 0.3309, 0.4977, 0.0127], ["C", 0.4975, 0.8309, 0.0144], ["C", 0.4988, 0.3313, 0.0142], ["C", 0.6626, 0.662, 0.0134], ["C", 0.827, 0.9964, 0.0144], ["C", 0.6625, 0.1645, 0.0141], ["C", 0.8329, 0.4986, 0.0133], ["C", 0.996, 0.8318, 0.0151], ["C", 0.9979, 0.3292, 0.0131], ["Si", 0.1655, 0.6658, 0.0571], ["Si", 0.3332, 0.9994, 0.0577], ["Si", 0.1664, 0.1668, 0.0575], ["Si", 0.333, 0.4994, 0.0566], ["Si", 0.4997, 0.8329, 0.0575], ["Si", 0.5001, 0.3335, 0.0572], ["Si", 0.6656, 0.6654, 0.0569], ["Si", 0.8318, 0.9994, 0.0574], ["Si", 0.6659, 0.1664, 0.0572], ["Si", 0.8335, 0.4998, 0.0569], ["Si", 0.999, 0.8327, 0.0578], ["Si", 0.9998, 0.3326, 0.0566], ["C", 0.1667, 0.5, 0.0716], ["C", 0.3333, 0.8333, 0.0716], ["C", 0.1667, 1.0, 0.0716], ["C", 0.3333, 0.3333, 0.0716], ["C", 0.5, 0.6667, 0.0716], ["C", 0.5, 0.1667, 0.0716], ["C", 0.6667, 0.5, 0.0716], ["C", 0.8333, 0.8333, 0.0716], ["C", 0.6667, 1.0, 0.0716], ["C", 0.8333, 0.3333, 0.0716], ["C", 0.0, 0.6667, 0.0716], ["C", 0.0, 0.1667, 0.0716], ["Si", 0.1667, 0.5, 0.1148], ["Si", 0.3333, 0.8333, 0.1148], ["Si", 0.1667, 1.0, 0.1148], ["Si", 0.3333, 0.3333, 0.1148], ["Si", 0.5, 0.6667, 0.1148], ["Si", 0.5, 0.1667, 0.1148], ["Si", 0.6667, 0.5, 0.1148], ["Si", 0.8333, 0.8333, 0.1148], ["Si", 0.6667, 1.0, 0.1148], ["Si", 0.8333, 0.3333, 0.1148], ["Si", 0.0, 0.6667, 0.1148], ["Si", 0.0, 0.1667, 0.1148], ["C", 0.1667, 0.6667, 0.1292], ["C", 0.3333, 0.0, 0.1292], ["C", 0.1667, 0.1667, 0.1292], ["C", 0.3333, 0.5, 0.1292], ["C", 0.5, 0.8333, 0.1292], ["C", 0.5, 0.3333, 0.1292], ["C", 0.6667, 0.6667, 0.1292], ["C", 0.8333, 0.0, 0.1292], ["C", 0.6667, 0.1667, 0.1292], ["C", 0.8333, 0.5, 0.1292], ["C", 0.0, 0.8333, 0.1292], ["C", 0.0, 0.3333, 0.1292], ["Si", 0.1667, 0.6667, 0.1723], ["Si", 0.3333, 0.0, 0.1723], ["Si", 0.1667, 0.1667, 0.1723], ["Si", 0.3333, 0.5, 0.1723], ["Si", 0.5, 0.8333, 0.1723], ["Si", 0.5, 0.3333, 0.1723], ["Si", 0.6667, 0.6667, 0.1723], ["Si", 0.8333, 0.0, 0.1723], ["Si", 0.6667, 0.1667, 0.1723], ["Si", 0.8333, 0.5, 0.1723], ["Si", 0.0, 0.8333, 0.1723], ["Si", 0.0, 0.3333, 0.1723], ["C", 1.0, 0.5, 0.1865], ["C", 0.1667, 0.8333, 0.1865], ["C", 0.0, 0.0, 0.1865], ["C", 0.1667, 0.3333, 0.1865], ["C", 0.3333, 0.6667, 0.1865], ["C", 0.3333, 0.1667, 0.1865], ["C", 0.5, 0.5, 0.1865], ["C", 0.6667, 0.8333, 0.1865], ["C", 0.5, 1.0, 0.1865], ["C", 0.6667, 0.3333, 0.1865], ["C", 0.8333, 0.6667, 0.1865], ["C", 0.8333, 0.1667, 0.1865], ["Si", 1.0, 0.5, 0.2297], ["Si", 0.1667, 0.8333, 0.2297], ["Si", 0.0, 0.0, 0.2297], ["Si", 0.1667, 0.3333, 0.2297], ["Si", 0.3333, 0.6667, 0.2297], ["Si", 0.3333, 0.1667, 0.2297], ["Si", 0.5, 0.5, 0.2297], ["Si", 0.6667, 0.8333, 0.2297], ["Si", 0.5, 1.0, 0.2297], ["Si", 0.6667, 0.3333, 0.2297], ["Si", 0.8333, 0.6667, 0.2297], ["Si", 0.8333, 0.1667, 0.2297], ["C", 0.1667, 0.6667, 0.244], ["C", 0.3333, 0.0, 0.244], ["C", 0.1667, 0.1667, 0.244], ["C", 0.3333, 0.5, 0.244], ["C", 0.5, 0.8333, 0.244], ["C", 0.5, 0.3333, 0.244], ["C", 0.6667, 0.6667, 0.244], ["C", 0.8333, 0.0, 0.244], ["C", 0.6667, 0.1667, 0.244], ["C", 0.8333, 0.5, 0.244], ["C", 0.0, 0.8333, 0.244], ["C", 0.0, 0.3333, 0.244], ["H", 0.1667, 0.6667, 0.2684], ["H", 0.3333, 0.0, 0.2684], ["H", 0.1667, 0.1667, 0.2684], ["H", 0.3333, 0.5, 0.2684], ["H", 0.5, 0.8333, 0.2684], ["H", 0.5, 0.3333, 0.2684], ["H", 0.6667, 0.6667, 0.2684], ["H", 0.8333, 0.0, 0.2684], ["H", 0.6667, 0.1667, 0.2684], ["H", 0.8333, 0.5, 0.2684], ["H", 0.0, 0.8333, 0.2684], ["H", 0.0, 0.3333, 0.2684], ["O", 0.9299, 0.0725, 0.7859], ["O", 0.3361, 0.6316, 0.8498], ["Sc", 0.1613, 0.6879, 0.9402], ["O", 0.1292, 0.7284, 0.7917], ["Hf", 0.3203, 0.2912, 0.936], ["N", 0.8336, 0.6699, 0.9596], ["Hf", 0.4043, 0.4805, 0.7583], ["Sc", 0.4707, 0.6964, 0.8121], ["Sc", 0.9549, 0.5423, 0.8115], ["N", 0.0073, 0.0104, 0.6649], ["O", 0.6168, 0.8855, 0.7918], ["Hf", 0.8245, 0.9611, 0.694], ["O", 0.3545, 0.65, 0.7727], ["O", 0.6773, 0.836, 0.6627], ["N", 0.2159, 0.0624, 0.7859], ["Sc", 0.027, 0.0148, 0.7533], ["Hf", 0.1171, 0.8939, 0.8147], ["O", 0.1601, 0.0698, 0.9129], ["O", 0.3123, 0.7902, 0.9074], ["Sc", 0.0065, 0.3355, 0.6951], ["O", 0.0036, 0.6881, 0.9098], ["Hf", 0.2946, 0.2522, 0.8118], ["O", 0.4135, 0.4867, 0.8138], ["O", 0.0732, 0.7213, 0.8496], ["O", 0.9843, 0.9937, 0.9651], ["O", 0.3081, 0.347, 0.8908], ["Hf", 0.4938, 0.8278, 0.932], ["O", 0.1771, 0.3465, 0.6643], ["O", 0.6709, 0.0018, 0.717], ["O", 0.4898, 0.6612, 0.7244], ["Hf", 0.8289, 0.4996, 0.934], ["O", 0.8219, 0.3273, 0.9075], ["O", 0.9664, 0.3824, 0.8369], ["N", 0.4899, 0.4778, 0.9577], ["Sc", 0.8085, 0.6792, 0.7499], ["O", 0.8437, 0.6585, 0.6618], ["O", 0.7832, 0.4919, 0.781], ["O", 0.3599, 0.37, 0.7156], ["O", 0.4937, 0.5019, 0.6626], ["Hf", 0.1656, 0.6331, 0.7533], ["O", 0.994, 0.4861, 0.6631], ["O", 0.7966, 0.5471, 0.8384], ["N", 0.8444, 0.838, 0.9029], ["N", 0.2076, 0.0408, 0.7221], ["O", 0.621, 0.6333, 0.7769], ["Hf", 0.7024, 0.8675, 0.8783], ["Hf", 0.3835, 0.1296, 0.7549], ["O", 0.331, 0.684, 0.9622], ["Hf", 0.8785, 0.7001, 0.8709], ["O", 0.2461, 0.0892, 0.8471], ["Hf", 0.3613, 0.5508, 0.6904], ["Hf", 0.013, 0.8874, 0.9334], ["O", 0.336, 0.158, 0.9645], ["O", 0.9785, 0.2052, 0.8943], ["O", 0.0303, 0.4584, 0.777], ["Sc", 0.7198, 0.3039, 0.7562], ["Sc", 0.5274, 0.855, 0.7461], ["O", 0.6356, 0.9962, 0.905], ["Hf", 0.2744, 0.7675, 0.8627], ["Hf", 0.6235, 0.4945, 0.8096], ["N", 0.8143, 0.1598, 0.96], ["Sc", 0.5288, 0.3641, 0.6922], ["N", 0.1656, 0.3158, 0.9585], ["Hf", 0.9828, 0.2918, 0.937], ["Hf", 0.8389, 0.2359, 0.8665], ["O", 0.8353, 0.1678, 0.6645], ["Hf", 0.4565, 0.1501, 0.8627], ["Sc", 0.6504, 0.1451, 0.6901], ["O", 0.9353, 0.8225, 0.7865], ["O", 0.5007, 0.9907, 0.9622], ["O", 0.8386, 0.3411, 0.7154], ["N", 0.8566, 0.8604, 0.7283], ["O", 0.1519, 0.8405, 0.9632], ["O", 0.1694, 0.8309, 0.6611], ["O", 0.6748, 0.3419, 0.6634], ["N", 0.5303, 0.6962, 0.903], ["N", 0.4731, 0.3308, 0.7758], ["Hf", 0.1908, 0.8566, 0.7046], ["O", 0.3485, 0.1931, 0.6628], ["O", 0.5213, 0.0723, 0.7716], ["Sc", 0.1239, 0.1528, 0.875], ["O", 0.6763, 0.3372, 0.9617], ["O", 0.2038, 0.3278, 0.7758], ["O", 0.9584, 0.8919, 0.8441], ["O", 0.7773, 0.038, 0.845], ["Sc", 0.6148, 0.0604, 0.8108], ["Sc", 0.8099, 0.8902, 0.8102], ["N", 0.0013, 0.4916, 0.9575], ["N", 0.0234, 0.6772, 0.7242], ["O", 0.0107, 0.1623, 0.7153], ["O", 0.7011, 0.51, 0.7178], ["O", 0.501, 0.0117, 0.6625], ["N", 0.6496, 0.711, 0.8435], ["O", 0.7121, 0.5427, 0.9023], ["O", 0.6409, 0.8098, 0.962], ["O", 0.6556, 0.209, 0.8474], ["O", 0.1822, 0.5021, 0.7178], ["Hf", 0.0093, 0.278, 0.7982], ["O", 0.4895, 0.1796, 0.906], ["Sc", 0.6319, 0.1584, 0.9333], ["Sc", 0.4452, 0.5318, 0.8676], ["Hf", 0.1732, 0.1586, 0.6893], ["N", 0.406, 0.946, 0.841], ["O", 0.3362, 0.6726, 0.6613], ["O", 0.542, 0.2116, 0.7194], ["O", 0.4862, 0.337, 0.8415], ["Hf", 0.6514, 0.649, 0.9346], ["Hf", 0.8732, 0.5408, 0.6925], ["O", 0.3298, 0.8331, 0.7315], ["O", 0.1199, 0.2446, 0.8333], ["O", 0.7906, 0.2248, 0.7889]]}, "definitions": "The barrier for holes is the channel's valence edge less the insulator's, and that for electrons is the insulator's conduction edge less the channel's. By our own rule, the glass's valence edge passes over one filled level for every 20 anions, which in oxides usually puts it 0.2 to 0.7 eV under the highest, and with nitrogen can put it further. Its conduction edge passes over up to as many empty levels that are spread over fewer than ten atoms.", "run_times": ["r²SCAN and HSE06 on the channel's crystal (8 atoms): 8 s on 16 vCPUs (Intel Xeon).", "melt, quench and vibrations of the glass with PET-MAD, 6 runs (105 atoms): 1,985 to 2,296 s each on 4 vCPUs (AMD EPYC).", "r²SCAN relaxation of the glass in the DFT code, 6 runs (105 atoms): 165 to 854 s each on 16 vCPUs (AMD EPYC, Intel Xeon).", "levels of the glass in the DFT code, once with HSE06 and twice with dielectric-dependent PBE0, 6 runs (105 atoms): 443 to 799 s each on 16 vCPUs (AMD EPYC, Intel Xeon).", "melt and quench of the insulator on the channel with PET-MAD, 10 runs (279 atoms): 858 to 1,292 s each on 16 vCPUs (AMD EPYC, Intel Xeon).", "r²SCAN relaxation of the stack in the DFT code, 10 runs (375 atoms): 263 to 704 s each on 16 vCPUs (AMD EPYC, Intel Xeon)."]}